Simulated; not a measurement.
{"formula": "C14H23NO2", "space_group": "P-1", "property": "Bader charges", "method": {"name": "r²SCAN+rVV10, with Bader's analysis of the density", "program": "our DFT code", "known_error": "In our tests on over 100 crystals, our DFT code's and VASP's mean charges of an element differed by 0.01 e in the median, and by about 0.3 e at most, in perchlorates, where our DFT code's match a calculation with all the electrons."}, "notes": ["Sites are numbered by element in the order of the structure's list, and are given only where an element's atoms differ by 0.05 e or more.", "A Bader charge is not an oxidation state: in a salt it's usually smaller, and in an alloy it also counts how the atoms share the space.", "Our own script averages the atoms' charges, and gives any maximum of the density on a bond between two like atoms of a non-metal or metalloid to those atoms.", "The remaining notes are on the crystal's structure and ground state.", "In a crystal of molecules, the gap in r²SCAN+rVV10 was typically 35 to 45% narrower than by G₀W₀ in our tests."], "structure": {"cell": {"a": 5.186, "b": 8.578, "c": 13.651, "alpha": 76.96, "beta": 79.02, "gamma": 80.68}, "sites": [["C", "2i", 0.0065, 0.4578, 0.1496], ["C", "2i", 0.0519, 0.3359, 0.3345], ["C", "2i", 0.0736, 0.305, 0.2271], ["C", "2i", 0.089, 0.1777, 0.4126], ["C", "2i", 0.1259, 0.2369, 0.5058], ["C", "2i", 0.2173, 0.6613, 0.2099], ["C", "2i", 0.156, 0.1027, 0.0581], ["C", "2i", 0.2123, 0.5743, 0.1246], ["C", "2i", 0.326, 0.5703, 0.3046], ["C", "2i", 0.3095, 0.366, 0.4597], ["C", "2i", 0.3318, 0.0658, 0.3761], ["C", "2i", 0.3342, 0.2023, 0.1938], ["C", "2i", 0.3451, 0.0401, 0.2685], ["C", "2i", 0.3692, 0.1835, 0.083], ["H", "2i", -0.0152, 0.2848, 0.7647], ["H", "2i", -0.0434, 0.1607, 0.0809], ["H", "2i", 0.0206, 0.5756, 0.9202], ["H", "2i", 0.0644, 0.7102, 0.4579], ["H", "2i", 0.0855, 0.7701, 0.7643], ["H", "2i", 0.088, 0.883, 0.574], ["H", "2i", 0.1462, 0.6001, 0.6458], ["H", "2i", 0.1703, 0.6675, 0.0585], ["H", "2i", 0.1844, 0.48, 0.8206], ["H", "2i", 0.1727, 0.9819, 0.2657], ["H", "2i", 0.1612, 0.9766, 0.097], ["H", "2i", 0.2103, 0.1427, 0.5633], ["H", "2i", 0.1833, 0.106, 0.9764], ["H", "2i", 0.3362, 0.7606, 0.18], ["H", "2i", 0.2798, 0.4635, 0.5012], ["H", "2i", 0.3376, 0.949, 0.4289], ["H", "2i", 0.4097, 0.5125, 0.1023], ["H", "2i", 0.3785, 0.3024, 0.0331], ["H", "2i", 0.4386, 0.8862, 0.9347], ["H", "2i", 0.4401, 0.1694, 0.7234], ["H", "2i", 0.5012, 0.261, 0.2012], ["H", "2i", 0.5131, 0.1155, 0.3771], ["H", "2i", 0.518, 0.3162, 0.4568], ["O", "2i", 0.417, 0.0589, 0.7603], ["O", "2i", 0.4824, 0.6325, 0.3391], ["N", "2i", 0.2469, 0.4283, 0.3557]], "relaxed_in": "r²SCAN+rVV10", "starting_structure": "a measured one from the Crystallography Open Database"}, "values": {"mean_charges_e": {"C": 0.2, "H": 0.04, "O": -1.22, "N": -1.25}, "charges_of_unlike_sites_e": {"C1": 0.02, "C2": 0.31, "C3": 0.04, "C4": 0.04, "C5": 0.0, "C6": -0.02, "C7": -0.02, "C8": 0.03, "C9": 1.46, "C10": 0.33, "C11": 0.0, "C12": 0.04, "C13": 0.54, "C14": 0.03, "H1": 0.05, "H2": -0.01, "H3": 0.0, "H4": 0.02, "H5": 0.0, "H6": 0.0, "H7": 0.04, "H8": 0.02, "H9": 0.0, "H10": 0.0, "H11": 0.01, "H12": 0.03, "H13": 0.02, "H14": 0.05, "H15": 0.06, "H16": 0.0, "H17": 0.0, "H18": -0.02, "H19": 0.02, "H20": 0.62, "H21": -0.02, "H22": -0.01, "H23": 0.02, "O1": -1.19, "O2": -1.25}, "mean_basin_volumes_Å3": {"C": 7.4, "H": 6.0, "O": 16.9, "N": 11.1}}, "ground_state": {"method": "r²SCAN+rVV10", "program": "our DFT code", "energy_above_hull_meV_per_atom": 92, "magnetic_order": "none"}, "notes_on_the_results": {"notes": ["The remaining notes are on the crystal's structure and ground state.", "Its volume ends 5% smaller than in the measured structure from which it began. The calculation leaves out thermal and zero-point expansion."]}, "run_times": {"this_property": ["Our DFT code, r²SCAN+rVV10 single point with Bader charges (80 atoms, 80 k-points): 24 s on 16 vCPUs (AMD EPYC)."]}}